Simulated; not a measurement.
{"formula": "CuPtTeO6", "space_group": "C2/c", "property": "magnetic ground state among collinear orders", "method": {"name": "r²SCAN", "program": "dft", "known_error": "On insulators without a U in our tests, it told rightly whether a magnet has a net moment or is an antiferromagnet in 124 of 135, missed measured ordered moments by 0.4 μB on average, and gave an order to 9 of 22 that really have none. Its competing phases and elements may have used one too. Put on one zero, their energies agreed within 0.13 meV per atom in nine of ten, but about one magnetic run in fifty ended in another state."}, "notes": ["The moments are spins alone, and a site's is that within a sphere whose radius is about 0.4 of its atom's shortest bond.", "A label such as O2 counts that element's sites, in the structure's order.", "The values with spin–orbit coupling rest on a further run, with no atom moved and the spins started along c. All the others leave it out.", "r²SCAN binds monovalent Cu in oxides too weakly against divalent Cu and the metal, by about 0.1 eV for each Cu atom in our test against measurement. So it makes Cu₂O unstable against CuO and Cu, though the real one is stable."], "caution": "Some of these results are doubtful; see the notes after them.", "values": {"magnetic_order": "antiferromagnetic", "kind_of_order_is_decided_in_this_method": true, "net_moment_μB_per_formula_unit": 0.0, "site_moments_μB": {"Cu": [0.68, -0.68], "O2": [0.04, -0.04], "O3": [0.05, -0.05]}, "with_spin_orbit": {"sizes_of_spin_moments_μB": {"Cu": 0.68}}, "without_it_on_the_same_k_points": {"sizes_of_spin_moments_μB": {"Cu": 0.68}}, "list_of_orders_from_another_structure_or_filling": [{"order": "parallel spins", "energy_meV_per_magnetic_atom": 0}, {"order": "spins opposed in all of the Cu–Cu pairs at 4.41 Å and 2/3 at 5.13 Å", "energy_meV_per_magnetic_atom": 12.9}, {"order": "spins opposed in half of the Cu–Cu pairs at 4.41 Å and 2/3 at 5.13 Å", "energy_meV_per_magnetic_atom": 16.2}, {"order": "spins opposed in none of the Cu–Cu pairs at 4.41 Å and 2/3 at 5.13 Å", "energy_meV_per_magnetic_atom": 21}, {"order": "the ground state's order (spins opposed in all of the Cu–Cu pairs at 4.41 Å and none at 5.13 Å)", "energy_meV_per_magnetic_atom": 74}]}, "structure": {"cell": {"a": 5.277, "b": 8.661, "c": 8.958, "beta": 96.06}, "sites": [["Cu", "4a", 0, 0, 0], ["Pt", "4e", 0, 0.3263, 0.25], ["Te", "4e", 0, 0.6626, 0.25], ["O", "8f", 0.1304, 0.4989, 0.1344], ["O", "8f", 0.1551, 0.1797, 0.6322], ["O", "8f", 0.1687, 0.1675, 0.1272]], "relaxed_in": "r²SCAN", "starting_structure": "a calculated one from the Alexandria database"}, "ground_state": {"method": "r²SCAN", "program": "dft", "energy_above_hull_meV_per_atom": 22}, "notes_on_the_results": {"notes": ["By their coarse meshes of k-points, the list's energies can be several meV off.", "The runs in the list of orders had another structure, spin state or filling of the orbitals than the ground state, so their energies don't measure the coupling of its spins.", "The crystal's relaxation began in space group P-31c with 18 atoms in the primitive cell, and didn't keep that symmetry.", "Spins are opposed in all of the Cu–Cu pairs at 4.48 Å and in none at 5.07 Å. The spins form alternating (001) layers, 4.5 Å apart.", "This is the lowest state found from 15 collinear starts. The list's distances and energies, per Cu, are from rougher runs with fewer k-points, on the structure to which parallel spins first relaxed. With the two compared states relaxed and with the full k-points, this state lies 3.1 meV per Cu below parallel spins. The list leaves out further states, from +22 up. In the list, the states at 0, +12.9, +21 and +74 are metals.", "This order ends lower than in the list, after a relaxation that strains the crystal by up to 7.3% and shifts atoms by up to 0.12 Å.", "Parallel spins gain 145 meV per Cu on leaving the crystal's symmetry, under which the electrons share a degenerate level's orbitals equally. That comes from filling some of those orbitals rather than others, together with the distortion, and mostly from the filling if the atoms hardly move. The comparison of the orders allows for it.", "Without a U, the gap in r²SCAN of a compound with moments on an open d shell can be several times too narrow."]}}